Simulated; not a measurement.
{"formula": "CuAuS4", "space_group": "P2_1/m", "property": "Mössbauer parameters", "of": {"nucleus": "197Au"}, "method": {"name": "r²SCAN", "program": "dft", "known_error": "Those of linear gold(I) were 11 to 38% too small, and those of square-planar gold(III) up to 1.9 mm/s off, most of all where the measured one is near zero."}, "notes": ["Spin–orbit coupling is left out, which can move the gradients at and beside Au. In our tests it moved some heavy elements' by next to nothing, and Bi's in Bi₂Se₃ by over half.", "The remaining notes are on the crystal's structure and ground state.", "r²SCAN puts Cu's and Ag's filled d levels too high, so such a compound's gap is typically 0.6 to 1.1 eV too narrow, and can close."], "values": {"sites": {"Au": {"isomer_shift_mm_per_s": null, "quadrupole_splitting_mm_per_s": 2.66, "Vzz_1e21_V_per_m2": 25.0, "asymmetry": 0.18, "Vzz_axis": "at 88° to its shortest bond (to S)"}}}, "structure": {"cell": {"a": 4.468, "b": 6.904, "c": 7.633, "beta": 94.31}, "sites": [["Cu", "2e", 0.4537, 0.25, 0.3418], ["Au", "2a", 0, 0, 0], ["S", "2e", 0.5873, 0.25, 0.6403], ["S", "2e", 0.6706, 0.25, 0.0782], ["S", "4f", 0.1287, 0.512, 0.3081]], "relaxed_in": "r²SCAN", "starting_structure": "a calculated one from the Open Quantum Materials Database"}, "ground_state": {"method": "r²SCAN", "program": "dft", "energy_above_hull_meV_per_atom": 37, "magnetic_order": "none"}, "notes_on_the_results": {"notes": ["The parameters are for atoms at rest. Velocities are for the γ ray of 77.3 keV. The splitting has the sign of eQVzz, for the ground level's tabulated quadrupole moment Q of +547 mb (Stone, IAEA, INDC(NDS)-0833, 2021).", "At Au the isomer shift comes out as +1.94 mm/s.", "By Löwdin's projections in the DFT code, Au's d orbitals hold 9.40 electrons, and dxy + dx²−y² − (dxz + dyz)/2 − dz² is −0.41, with z along the axis of Vzz. These counts move charge from anions to cations, so they compare only between sites with like neighbours, and to about 0.03 electron. A positive imbalance makes Vzz more positive, but uneven p orbitals, which aren't counted, often outweigh it.", "The isomer shift is against a source in Pt, from the density at the nucleus by a straight line that is fitted to the measured shifts of 12 sites. It misses those by nearly a fifth of their range, so the shift isn't given as a value."]}, "run_times": {"this_property": ["r²SCAN single point with electric field gradients (12 atoms, 160 k-points): 33 s on 4 vCPUs (Intel Xeon).", "r²SCAN single point (12 atoms, 160 k-points): 41 s on 4 vCPUs (Intel Xeon).", "Together these used 4.9 vCPU-minutes."]}}